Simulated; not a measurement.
{"formula": "Ta5Mo4Ni", "space_group": "P4/mmm", "property": "magnetic moments under pressure", "method": {"name": "r²SCAN, from cells of slightly less and more volume with the shape and atoms relaxed, at 0 K", "program": "dft", "known_error": "In our tests of r²SCAN on three strongly magnetic metals, the net moment's fall with pressure was within 12% of the measured one in two of them, but three times too small in YFe₂, and in 29 crystals whose d ln m/d ln V was 1 or more, another meta-GGA found no magnetic order in half, and typically differed by a factor of two in the rest."}, "notes": ["The values leave out spin–orbit coupling."], "caution": "The crystal's structure or ground state is in some doubt; see the notes after the results.", "values": {"log_moment_slope_with_log_volume": 4.2, "hydrostatic_bulk_modulus_GPa": 233}, "structure": {"cell": {"a": 3.216, "c": 15.691}, "sites": [["Ta", "1a", 0, 0, 0], ["Ta", "2g", 0, 0, 0.2051], ["Ta", "2g", 0, 0, 0.4053], ["Mo", "2h", 0.5, 0.5, 0.1023], ["Mo", "2h", 0.5, 0.5, 0.3084], ["Ni", "1d", 0.5, 0.5, 0.5]], "relaxed_in": "r²SCAN", "starting_structure": "a calculated one from the Alexandria database"}, "ground_state": {"method": "r²SCAN", "program": "dft", "energy_above_hull_meV_per_atom": 41, "magnetic_order": "antiferromagnetic"}, "notes_on_the_results": {"notes": ["With 2% less and more volume (steps of 0.02 in ln V), and the shape and atoms relaxed, in the same magnetic order, the pressure changes by +4.84 and −4.49 GPa, which is a bulk modulus of 233 GPa. Each 1% of volume changes a by 0.32% and c by 0.36%.", "The integral of the spin density's size, which is 0.10 μB per atom, changes by −9.39% when squeezed and by +7.43% when stretched, so d ln m/d ln V is 4.20.", "The remaining notes are on the crystal's structure and ground state.", "Only some starts reach its moments, and DFT often gives such a metal moments that the real one lacks, so this one's may not be real."]}, "run_times": {"this_property": ["r²SCAN relaxation in a fixed cell, 5 runs (20 atoms, 256 k-points, spin-polarised): from 45 s (2 steps) to 50 s (3 steps) on 16 vCPUs (AMD EPYC), summing to 3.9 min."]}}